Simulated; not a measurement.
{"formula": "ZnTe", "space_group": "F-43m", "property": "point defect", "of": {"defect": "Cu on Zn's site"}, "method": {"name": "HSE06 supercell at one k-point, with the atoms held where r²SCAN+rVV10 left them after a search in PBEsol, and corrected for its size", "program": "VASP 6.6.1, with our DFT code for the band gap and the permittivities, and pydefect 0.10.1 for the correction", "known_error": "Only two deep acceptors' levels were checked, which were 0.06 and 0.13 eV deeper than measured."}, "notes": ["Charges from +1 to −3 were calculated, in a supercell of 54 atoms whose images lie 12.9 Å apart. There, at one mean-value k-point, away from Γ, VASP relaxed 14 defect structures with PBEsol, and then, with r²SCAN+rVV10, the best at each charge that the defect held. A relaxation stops, often at its first step in the second functional, once it is predicted to gain under 4 meV more in the first or 8 meV in the second, and that gain is counted. One that runs out of steps may have up to 50 meV left. The size correction (after Kumagai and Oba) uses a static permittivity of 10.3.", "Where Cu has a partly filled d or f shell, its levels are less sure, since its structures and spins are r²SCAN's, and a hybrid too can misplace such a shell.", "Only the nearest neighbours are listed, so longer bonds may be left out.", "The remaining notes are on the crystal's structure and ground state.", "The gap in r²SCAN+rVV10 is typically 20 to 30% too narrow, by our tests.", "With spin–orbit coupling a gap in r²SCAN+rVV10 is usually too narrow, so it needn't be nearer the real one than the gap without."], "caution": "Some of these results are doubtful; see the notes after them.", "structure": {"cell": {"a": 6.082}, "sites": [["Zn", "4a", 0, 0, 0], ["Te", "4c", 0.25, 0.25, 0.25]], "relaxed_in": "r²SCAN+rVV10", "starting_structure": "a calculated one from the Materials Project"}, "values": {"host_band_gap_eV": 2.32, "stable_charges": [0, -1], "transition_levels": [{"charges": "0/-1", "above_valence_band_eV": null, "below_conduction_band_eV": null}]}, "ground_state": {"method": "r²SCAN+rVV10", "program": "our DFT code", "energy_above_hull_meV_per_atom": 0, "magnetic_order": "none"}, "notes_on_the_results": {"notes": ["VASP then ran HSE06 on three of the defect's structures and on the perfect cell, with the atoms held. Those are the states that were stable in r²SCAN or might become so, and the hybrid hasn't tested any other charge. The valence-band top is the perfect cell's highest level, moved by r²SCAN's step from its k-point to the true top, and the gap of 2.3 eV is HSE06's by our DFT code. These values leave out spin–orbit coupling, which narrows the ground state's gap by 0.28 eV.", "A carrier is widely spread in the hybrid. In so small a cell its exchange with itself and the size correction then make its level too deep, so that isn't settled. In our tests such acceptors came out 0.15 to 0.35 eV deeper than measured.", "A charge of +1 isn't counted, since its last carriers are probably the band's own, which only so small a cell holds near the defect.", "As the Fermi level rises through the gap, the defect's charge seems to go from +1 to 0, then −1. (+1/0) isn't settled, and came out 0.01 eV above the valence-band top and 2.31 eV below the conduction-band bottom. (0/−1) isn't settled, and came out 0.38 eV above the valence-band top and 1.94 eV below the conduction-band bottom.", "Counting from the valence-band top, the study from r²SCAN+rVV10's energies, in the same gap, has (0/−1) at 0.31 eV.", "At a charge of −1, it has 4 Te at 2.55 Å, where Zn had 4 Te at 2.63 Å. At a charge of 0, with one unpaired electron and 42% of the atoms' spin on one Cu and two Te, it has 4 Te at 2.54 to 2.57 Å, where Zn had 4 Te at 2.63 Å. At a charge of +1, it has 4 Te at 2.54 to 2.57 Å, where Zn had 4 Te at 2.63 Å.", "At a charge of +1 and 0 a carrier has a wide orbital, which in so small a cell gains up to 0.09 eV too much by exchange with itself, so it may be bound that much less.", "The remaining notes are on the crystal's structure and ground state.", "The crystal's relaxation began in space group P3_1 with 6 atoms in the primitive cell, and ended within 0.03 Å of the higher symmetry of space group F-43m."]}, "run_times": {"this_property": ["Our DFT code, r²SCAN single point, 2 runs (2 atoms): 4 s (6×6×6 k-mesh) and 6 s (9×9×9 k-mesh) on 4 vCPUs.", "Our DFT code, r²SCAN single point with band energies, 3 runs (2 atoms): from 5 s (7×7×7 k-mesh, bands at 4 k-points) to 7 s (6×6×6 k-mesh, bands at 45 k-points) on 4 vCPUs (AMD EPYC), summing to 18 s.", "Our DFT code, HSE06 single point with band energies (2 atoms, 6×6×6 k-mesh, bands at 3 k-points): 13 s on 16 vCPUs (AMD EPYC).", "Our DFT code, r²SCAN DFPT Γ-point phonons, permittivity and Born charges with their ground state (2 atoms, 7×7×7 k-mesh, further k-points of its own for the field's response): 16 s on 4 vCPUs (AMD EPYC).", "pydefect, finite-size charge corrections, 18 runs: 2 to 3 s each on 4 vCPUs, summing to 39 s.", "Its runs, timed or not, include those on the perfect crystal, and the semilocal search for the defect's structures."]}}